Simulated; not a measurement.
{"formula": "Cs2SrMgF6", "space_group": "P4/mmm", "property": "spin–orbit splittings at the band edges", "method": {"name": "r²SCAN with spin–orbit coupling", "program": "dft", "known_error": "In our tests on 11 semiconductors with no atom heavier than tellurium, r²SCAN's split-off energies were typically 5% under the measured ones (in Carrier and Wei, arXiv:cond-mat/0403409), while its gaps are usually too narrow, and its spin splittings have had only one test against measurement (Sakano et al., arXiv:1205.3005)."}, "notes": ["The bands, and so the gap, were made self-consistent with spin–orbit coupling, with no atom moved.", "The crystal has an inversion, which with time reversal keeps every level twofold, so no band's spins are split.", "The remaining notes are on the crystal's structure and ground state.", "The gap of a halide in r²SCAN is typically 25 to 35% too narrow, by our tests."], "structure": {"cell": {"a": 4.571, "c": 8.759}, "sites": [["Cs", "2g", 0, 0, 0.2659], ["Sr", "1c", 0.5, 0.5, 0], ["Mg", "1d", 0.5, 0.5, 0.5], ["F", "2e", 0, 0.5, 0.5], ["F", "2f", 0, 0.5, 0], ["F", "2h", 0.5, 0.5, 0.2817]], "relaxed_in": "r²SCAN", "starting_structure": "a calculated one from the Alexandria database"}, "values": {"r²SCAN_gap_without_the_coupling_eV": 7.4, "r²SCAN_gap_with_the_coupling_eV": 7.39, "valence_top_at": "M", "conduction_bottom_at": "Γ", "valence_spin_splitting_meV": 0, "valence_spin_splitting_coefficient_α_eV_Å": 0, "conduction_spin_splitting_meV": 0, "conduction_spin_splitting_coefficient_α_eV_Å": 0}, "ground_state": {"method": "r²SCAN", "program": "dft", "energy_above_hull_meV_per_atom": 76, "magnetic_order": "none"}, "notes_on_the_results": {"notes": ["Without the coupling, neither edge is a threefold level that lies clear of the other bands, so no split-off energy is given."]}, "run_times": {"this_property": ["r²SCAN+SOC single point with band energies (10 atoms, 75 k-points, with a search for the band edges over many further k-points): 8 s on 16 vCPUs (Intel Xeon)."]}}